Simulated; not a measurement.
{"formula": "Hf4In2CN", "space_group": "P-3m1", "property": "relaxed structure and formation energy", "method": {"name": "r²SCAN", "program": "dft", "known_error": "On alloys and other crystals with few anions or none in our tests, it missed measured formation enthalpies by 0.05 eV per atom and volumes by 1.5% on average. Its competing phases and elements may have used any of our builds. Put on one zero, their energies agreed within 0.13 meV per atom in nine of ten, but about one magnetic run in fifty ended in another state."}, "notes": ["A learned potential took the relaxation's first steps, and DFT finished it. No distortion of lower symmetry was looked for, except any that an order of spins or orbitals brings, so the crystal may be unstable against one.", "The values with spin–orbit coupling rest on a further run, with no atom moved. All the others leave it out.", "The hull is built from a list of measured and predicted phases of these elements, in the same method. Most of those were relaxed by a learned potential and then loosely by DFT, which in a few left the potential's cell as it was.", "In our tests the cohesive energies of 22 transition metals missed by 0.4 eV per atom on average, and a compound carries its elements' errors in proportion.", "The states at the Fermi level are averaged over about 0.1 eV.", "A label such as Hf1 counts that element's sites, in the structure's order.", "Our list of phases has no other structure of this formula, so none was compared."], "values": {"formation_energy_eV_per_atom": -0.975, "energy_above_hull_meV_per_atom": 3, "cohesive_energy_eV_per_atom": 6.31, "band_gap_eV": 0.0, "states_at_fermi_level_per_eV_per_atom": 0.39, "unenhanced_sommerfeld_coefficient_mJ_per_K2_per_mol_of_atoms": 0.92, "density_g_per_cm3": 11.73, "volume_Å3_per_atom": 17.15, "magnetic_order": "none", "formation_energy_with_spin_orbit_eV_per_atom": -0.977, "band_gap_with_spin_orbit_eV": 0.0, "states_at_fermi_level_with_spin_orbit_per_eV_per_atom": 0.39, "dimensions_of_bonding": 3, "is_polar": false, "nearest_neighbours_Å": {"Hf–N": 2.25, "Hf–C": 2.26, "Hf–In": 3.09}, "neighbours": {"Hf1": "3 C at 2.26 Å, 9 Hf (3 at 3.11 and 6 at 3.28 Å) and 3 In at 3.11 Å", "Hf2": "3 N at 2.25 Å, 3 In at 3.09 Å and 9 Hf (3 at 3.09 and 6 at 3.28 Å)", "In": "6 Hf (3 at 3.09 and 3 at 3.11 Å) and 6 In at 3.28 Å [anticuboctahedron]", "C": "6 Hf at 2.26 Å [CHf₆ octahedron, angles 87 to 93°]", "N": "6 Hf at 2.25 Å [NHf₆ octahedron, angles 87 to 93°]"}, "lowest_mixture_of_other_formulas": [{"formula": "Hf2InC", "space_group": "P6_3/mmc", "share_of_atoms": 0.5, "formation_energy_eV_per_atom": -0.819, "structure_is_from": "the Materials Project"}, {"formula": "Hf2InN", "space_group": "P6_3/mmc", "share_of_atoms": 0.5, "formation_energy_eV_per_atom": -1.136, "structure_is_by_analogy": true}], "energy_above_that_mixture_meV_per_atom": 3}, "structure": {"cell": {"a": 3.281, "c": 14.72}, "sites": [["Hf", "2d", "1/3", "2/3", 0.0836], ["Hf", "2d", "1/3", "2/3", 0.4172], ["In", "2d", "1/3", "2/3", 0.7485], ["C", "1a", 0, 0, 0], ["N", "1b", 0, 0, 0.5]], "relaxed_in": "r²SCAN", "before_relaxation": {"source": "a calculated one from the Open Quantum Materials Database", "space_group": "P-3m1", "cell": {"a": 3.291, "c": 14.761}, "sites": [["Hf", "2d", "1/3", "2/3", 0.0832], ["Hf", "2d", "1/3", "2/3", 0.4175], ["In", "2d", "1/3", "2/3", 0.7485], ["C", "1a", 0, 0, 0], ["N", "1b", 0, 0, 0.5]]}}, "notes_on_the_results": {"notes": ["Through its 3 C, Hf1 shares edges with 3 Hf, and corners with 9 Hf (Hf–C–Hf 93 to 180°). Through its 3 N, Hf2 shares edges with 3 Hf, and corners with 9 Hf (Hf–N–Hf 93 to 180°). That count leaves out In.", "The formation energy is relative to hcp Hf, tetragonal In, graphite and N₂ molecules.", "No lower state came from starting with parallel spins."]}, "run_times": {"relaxation_and_ground_state": ["The learned potential PET-MAD, first guess at the structure, which DFT may not use (8 atoms): 16 s on 4 vCPUs (AMD EPYC).", "r²SCAN single point, 5 runs (8 atoms): from 11 s (98 k-points, spin-polarised) to 23 s (900 k-points) on 4 vCPUs (AMD EPYC), summing to 81 s.", "r²SCAN relaxation (8 atoms, 288 k-points, 12 steps): 43 s on 4 vCPUs (AMD EPYC).", "r²SCAN relaxation (8 atoms, 900 k-points, 4 steps): 12 s on 16 vCPUs (AMD EPYC).", "r²SCAN single point with band energies (8 atoms, 432 k-points, bands at 182 k-points): 7 s on 16 vCPUs (AMD EPYC).", "r²SCAN single point with density of states (8 atoms, 162 k-points, 1,296-point k-mesh for the density of states): 18 s on 4 vCPUs (AMD EPYC).", "r²SCAN+SOC single point with density of states (8 atoms, 162 k-points, 1,296-point k-mesh for the density of states): 20 s on 16 vCPUs (AMD EPYC).", "Together these used 21 vCPU-minutes."]}}